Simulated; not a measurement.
{"formula": "SrTiO3", "space_group": "R-3c", "property": "self-trapping of a carrier as a small polaron", "of": {"carrier": "electron"}, "method": {"name": "r²SCAN supercell at one k-point, searched from several distortions in PBEsol, with the carrier's self-interaction avoided by taking its energy from an orbital of the distorted, neutral cell and its forces from a run with a twentieth of it", "program": "VASP 6.6.1, with our DFT code for the permittivities", "known_error": "In 34 cases in oxides and halides, of which only three were free holes, it agreed with measurement on whether a carrier traps itself."}, "notes": ["A starting distortion around a single atom was calculated for Ti, and for no other element.", "The remaining notes are on the crystal's structure and ground state.", "The gap in r²SCAN is typically 20 to 30% too narrow, by our tests."], "caution": "Some of these results are doubtful; see the notes after them.", "structure": {"cell": {"a": 5.526, "c": 13.518}, "sites": [["Sr", "6a", 0, 0, 0.25], ["Ti", "6b", 0, 0, 0], ["O", "18e", 0.4815, 0, 0.25]], "relaxed_in": "r²SCAN", "starting_structure": "a calculated one from the Open Quantum Materials Database"}, "values": {"trapping_energy_eV": 0.0}, "ground_state": {"method": "r²SCAN", "program": "our DFT code", "energy_above_hull_meV_per_atom": 0, "magnetic_order": "none"}, "notes_on_the_results": {"notes": ["By its imaginary polar vibration the perfect crystal would distort at 0 K, and these numbers are for the undistorted form.", "The supercell has 60 atoms, and its images lie 9.6 Å apart. In that cell, at one mean-value k-point, away from Γ, VASP relaxed two starting distortions with PBEsol, in which none bound the electron, and then the likeliest of them with r²SCAN. In r²SCAN, at that k-point, the undistorted cell's lowest empty orbital is 94% on Ti, counting only what lies within spheres about the atoms, which would miss much of it if it is s-like.", "No self-trapped electron was found. From the likeliest starting structure it spread too far to count as localised in both functionals, even when the forces that it exerts on the atoms were artificially increased. So the trapping energy is given as 0. A large polaron, wider than the cell, isn't ruled out."]}, "run_times": {"this_property": ["Our DFT code, r²SCAN single point, 2 runs (10 atoms): 6 s (4×4×4 k-mesh) and 6 s (7×7×7 k-mesh) on 4 vCPUs (AMD EPYC).", "Our DFT code, r²SCAN DFPT Γ-point phonons, permittivity and Born charges with their ground state (10 atoms, 5×5×5 k-mesh, further k-points of its own for the field's response): 19 s on 16 vCPUs (AMD EPYC).", "pydefect, finite-size charge corrections, 2 runs: 2 to 3 s each on 4 vCPUs."]}}